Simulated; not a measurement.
{"formula": "RuSbO4", "space_group": "P2_1/c", "property": "lattice thermal conductivity", "of": {"temperature_K": 600}, "method": {"name": "the phonons' Boltzmann equation with three-phonon, four-phonon and isotope scattering but none by spins, and wave-like tunnelling between branches, on forces from r²SCAN", "program": "The DFT code, phono3py 4.13 and FourPhonon 1.3, with our own scripts for the force constants", "known_error": "In our test of r²SCAN near 300 K on 44 crystals that are bonded in three dimensions, it lay typically 13% above single crystals' measured values and 50% above polycrystals', and one in ten was off by a factor of 2. None of those was a metal or a magnet, or held hydrogen."}, "notes": ["The conductivity is a mean over directions, for the perfect lattice as it is at 0 K, whether or not that survives to this temperature.", "The force constants were fitted to the forces in 58 randomly displaced supercells, with Born charges found by perturbation theory with PBEsol+U, on the crystal as relaxed in that, with a U of 3.5 eV on Ru.", "The forces are those of the antiferromagnetic state that was calculated, at 0 K. Heat that the spins carry is left out, and so is their scattering of phonons. That scattering would lower the lattice's part, above all where the spins are disordered. In our test at 300 K, MnF₂, MnO and MnTe, and NiO and Fe₂O₃ with a U, came out at 0.7 to 1.4 times their measured conductivities, but Cr₂O₃ at 3.4 times.", "The strongest bonds set the cubic forces' share, which says little of a loosely held atom.", "The carriers' medians are weighted by the heat that each mode carries, and that of the free path needn't be the product of the other two. These medians follow whichever modes still carry the heat, so more scattering can raise them.", "Branches are counted from the lowest at each wavevector.", "The phonons' mesh has 729 wavevectors, and a listed mode's share of the heat is that of all its equivalent wavevectors together. The modes nearest Γ also stand for the longer waves that the mesh misses, so their shares, and those of the lowest frequencies, depend on the mesh.", "Tunnelling between branches is in the conductivity, and is left out of the shares of the heat and of the medians.", "The crystal is taken as perfectly ordered, and any mixing of its elements on one kind of site, as in a solid solution, would usually lower the conductivity, and greatly if their masses differ widely.", "An element's sites are numbered in the order in which the structure lists them.", "The heat capacity and the diffusivity too are the vibrations' alone.", "Wavevectors q are in the reciprocal axes of the conventional cell.", "The values leave out spin–orbit coupling.", "The remaining notes are on the crystal's structure and ground state.", "The magnetic orders were compared without spin–orbit coupling, which is strong on Ru, and can change which is lowest.", "r²SCAN can choose the wrong magnetic order, or give one to a crystal that really has none."], "caution": "The crystal's structure or ground state is in some doubt; see the notes after the results.", "values": {"conductivity_W_per_m_K": 17, "conductivity_by_axis_W_per_m_K": {"a": 17, "b": 15, "c": 18}, "principal_conductivities_W_per_m_K": [15, 15, 23], "isotopically_pure_conductivity_W_per_m_K": 18, "conductivity_in_100_nm_grains_W_per_m_K": 11, "conductivity_by_axis_within_one_100_nm_grain_W_per_m_K": {"a": 11, "b": 9.5, "c": 12}, "frequency_below_which_heat_is_carried_in_100_nm_grains_cm-1": {"50%": 119, "90%": 273}, "percent_of_heat_by_the_lowest_three_branches_in_100_nm_grains": 69, "lattice_thermal_diffusivity_mm2_per_s": 5.2, "isochoric_heat_capacity_MJ_per_m3_K": 3.36, "heat_carriers": {"median_free_path_nm": 43, "median_speed_km_per_s": 3.9, "median_lifetime_ps": 9.9, "percent_of_heat_capacity_that_carries_half_the_heat": 1.6}, "frequency_below_which_heat_is_carried_cm-1": {"50%": 101, "90%": 228}, "percent_of_heat_by_frequency_cm-1": {"0 to 50": 13, "50 to 100": 36, "100 to 150": 27, "150 to 200": 9, "200 to 250": 6, "250 to 300": 4, "over 300": 4}, "percent_of_heat_by_branch": {"1": 34, "2": 22, "3": 22, "4": 3, "5": 2, "6": 2, "7 to 36": 16}, "modes_that_carry_the_most_heat": [{"branch": 3, "at": "q = (0, 0, 1/9)", "equivalent_wavevectors": 2, "frequency_cm-1": 55, "speed_km_per_s": 7.9, "lifetime_ps": 42, "percent_of_heat": 2.1}, {"branch": 3, "at": "q = (1/9, 0, 0)", "equivalent_wavevectors": 2, "frequency_cm-1": 55, "speed_km_per_s": 7.9, "lifetime_ps": 38, "percent_of_heat": 1.9}, {"branch": 1, "at": "q = (1/9, 1/9, 0)", "equivalent_wavevectors": 4, "frequency_cm-1": 35, "speed_km_per_s": 4.3, "lifetime_ps": 47, "percent_of_heat": 1.4}, {"branch": 1, "at": "q = (1/9, 0, 0)", "equivalent_wavevectors": 2, "frequency_cm-1": 27, "speed_km_per_s": 3.8, "lifetime_ps": 110, "percent_of_heat": 1.4}, {"branch": 3, "at": "q = (0, 1/9, 0)", "equivalent_wavevectors": 2, "frequency_cm-1": 50, "speed_km_per_s": 6.2, "lifetime_ps": 30, "percent_of_heat": 1.2}, {"branch": 1, "at": "q = (0, 1/9, 1/9)", "equivalent_wavevectors": 4, "frequency_cm-1": 35, "speed_km_per_s": 4.3, "lifetime_ps": 40, "percent_of_heat": 1.1}, {"branch": 1, "at": "q = (0, 1/9, 0)", "equivalent_wavevectors": 2, "frequency_cm-1": 30, "speed_km_per_s": 3.8, "lifetime_ps": 76, "percent_of_heat": 1.1}, {"branch": 3, "at": "q = (1/9, 1/9, 0)", "equivalent_wavevectors": 4, "frequency_cm-1": 80, "speed_km_per_s": 7.3, "lifetime_ps": 13, "percent_of_heat": 1.1}], "heat_capacity_weighted_anharmonic_linewidth_percent_of_frequency": 1.5, "cubic_forces_at_classical_thermal_displacements_percent_of_harmonic": 18, "four_phonon_percent_of_heat_carrying_phonons_scattering": 7, "tunnelling_percent_of_conductivity": 2}, "structure": {"cell": {"a": 5.576, "b": 4.647, "c": 5.612, "beta": 111.58}, "sites": [["Ru", "2a", 0, 0, 0], ["Sb", "2d", 0.5, 0, 0.5], ["O", "4e", 0.156, 0.1913, 0.3517], ["O", "4e", 0.3519, 0.6979, 0.6616]], "relaxed_in": "r²SCAN", "starting_structure": "a calculated one from the Alexandria database"}, "ground_state": {"method": "r²SCAN", "program": "dft", "energy_above_hull_meV_per_atom": 0, "magnetic_order": "antiferromagnetic"}, "notes_on_the_results": {"notes": ["The direction of the lowest principal value lies along b.", "The conductivity would be 8% higher without four-phonon scattering, and unchanged in the relaxation-time approximation.", "Our own correction for the longest sound waves, which phono3py's mesh samples poorly, gives 10% of the conductivity.", "The grains' walls are taken to scatter every phonon. The conductivity in grains includes 0.43 W/(m K) of tunnelling, which was calculated again with the walls' scattering added to the modes' widths. The values by axis within one grain include tunnelling.", "By the fitted force constants, the lowest optical mode at Γ is 116 cm⁻¹, with 100% of its kinetic energy on O (70% on O2 and 30% on O1); and the lowest mode of the waves that double the cell, at q = (1/2, 1/2, 1/2), is 97 cm⁻¹, with 60% of its kinetic energy on Sb, 27% on Ru and 12% on O. A mode can be low because its atoms are heavy, so these shares needn't show which atom is held most loosely.", "A separate calculation of its harmonic spectrum, by frozen waves, found no imaginary mode at its own wavevectors.", "The remaining notes are on the crystal's structure and ground state.", "Without a U, the gap in r²SCAN of a compound with moments on an open d shell can be several times too narrow."]}, "run_times": {"this_property": ["Drawing of randomly displaced supercells: 2 s on 4 vCPUs (AMD EPYC).", "r²SCAN single point, 62 runs (spin-polarised): from 26 s (96 atoms, 2×2×2 k-mesh) to 3.2 min (120 atoms, 8 k-points) on 16 vCPUs, summing to 90 min.", "PBEsol+U single point, 4 runs (24 atoms, spin-polarised): from 16 s (24 k-points, light settings) to 28 s (32 k-points) on 4 vCPUs (Intel Xeon), summing to 88 s.", "PBEsol+U single point (24 atoms, 144 k-points, spin-polarised): 35 s on 16 vCPUs (Intel Xeon).", "PBEsol+U search for the lowest filling of the orbitals, 2 runs (24 atoms, spin-polarised, light settings): 13 s (12 k-points) and 48 s (8 k-points) on 4 vCPUs (Intel Xeon).", "PBEsol+U relaxation (24 atoms, 32 k-points, spin-polarised, 5 steps): 15 s on 16 vCPUs (Intel Xeon).", "PBEsol+U single point with band energies, 3 runs (24 atoms, 144 k-points, spin-polarised): from 24 s (bands at 11 k-points) to 39 s (bands at 102 k-points) on 16 vCPUs (Intel Xeon), summing to 94 s.", "PBEsol+U DFPT permittivity and Born charges with their ground state (24 atoms, 105 k-points, further k-points of its own for the field's response, spin-polarised): 77 s on 16 vCPUs (Intel Xeon).", "phono3py and FourPhonon, phonon Boltzmann transport with three-phonon scattering and randomly sampled four-phonon processes, after a fit of force constants to given forces (12 atoms, 729 three-phonon q-points): 9.4 min on 16 vCPUs (AMD EPYC).", "Together these used 28 vCPU-hours."]}}